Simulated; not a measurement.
{"formula": "Ti2GeH", "space_group": "I4/mcm", "property": "orbital make-up of the electronic states", "method": {"name": "r²SCAN, with Löwdin's projections of the states", "program": "our DFT code", "known_error": "In our tests on 61 crystals, our DFT code and VASP agreed within 0.05 eV on a centre and 1 point on a share nine times in ten, but another choice of orbitals often changes a share by 10 to 60% of itself, and typically moves a centre by 0.1 eV, or by 0.3 for an early metal's d and 0.7 for a metal's p."}, "notes": ["Our DFT code projects the states on free atoms' orbitals, made orthogonal by Löwdin's method, and our own script averages over energy, so counts and shares are approximate.", "A shell's centre is the mean energy of the middle 80% of its filled states, over all its element's atoms, and its marks are the means around their 10% and 90% points. Its count includes its share of the bonds, so a formally empty shell has one too.", "Energies are from the Fermi level, and states are counted down to −12 eV, or −17 for Ti 3d, Ge 4s and Ge 4p. A shell may have gaps between its marks, so its centre is a mean and needn't be a level. Weight in a distant band can pull a mark far out, and the centre too.", "Densities of states are of both spins, and are converged to about 5%, except beside narrow peaks and in dips. Those at the Fermi level are averaged over about 0.1 eV, so beside a steep edge they take in its tail.", "The rest of the states lies in shells that aren't named, such as most elements' outer s, or in no orbital, as between the atoms. Most metals' empty p shells aren't projected on, so their neighbours' counts and shares take in part of that weight."], "values": {"filled_shells": {"Ti 3d": {"electrons_per_atom": 3.0, "centre_eV": -1.86, "lower_mark_eV": -5.6, "upper_mark_eV": -0.4}, "Ge 4s": {"electrons_per_atom": 1.3, "centre_eV": -9.45, "lower_mark_eV": -11.5, "upper_mark_eV": -5.4}, "Ge 4p": {"electrons_per_atom": 3.1, "centre_eV": -3.53, "lower_mark_eV": -7.5, "upper_mark_eV": -1.9}, "H 1s": {"electrons_per_atom": 1.2, "centre_eV": -6.41, "lower_mark_eV": -7.4, "upper_mark_eV": -3.9}}, "states_at_the_fermi_level_per_eV_per_atom": 0.45, "mean_states_per_eV_per_atom_in_ranges_from_the_fermi_level": {"−1.5 to 0 eV": 0.59, "−0.3 to 0 eV": 0.49, "0 to 0.3 eV": 0.49, "0 to 1.5 eV": 0.67}, "shares_at_the_fermi_level_percent": {"Ti 3d": 94, "Ge 4p": 2, "the rest": 4}, "states_at_the_fermi_level_per_eV_per_atom_of_its_element": {"Ti 3d": 0.84, "Ge 4s": 0.002, "Ge 4p": 0.037, "H 1s": 0.008}}, "structure": {"cell": {"a": 6.188, "c": 5.222}, "sites": [["Ti", "8h", 0.1587, 0.6587, 0], ["Ge", "4a", 0, 0, 0.25], ["H", "4b", 0, 0.5, 0.25]], "relaxed_in": "r²SCAN", "starting_structure": "a calculated one, made by putting other elements into a structure from the Materials Project or the Crystallography Open Database and relaxing it with the learned potential PET-OMat"}, "ground_state": {"method": "r²SCAN", "program": "our DFT code", "energy_above_hull_meV_per_atom": 0, "magnetic_order": "none"}, "notes_on_the_results": {"notes": ["Within 1.5 eV of the Fermi level the density of states, per eV and atom and averaged over about 0.1 eV, is highest (0.92) at +1.20 eV. Within 1.5 eV of the Fermi level it is lowest (0.38) at −0.50 eV."]}, "run_times": {"this_property": ["Our DFT code, r²SCAN single point with density of states (8 atoms, 9×9×9 k-mesh, 17×17×17 k-mesh for the density of states): 19 s on 16 vCPUs (Intel Xeon)."]}}